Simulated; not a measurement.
{"formula": "C4H6N2O7SSr", "space_group": "P-1", "property": "spin–orbit splittings at the band edges", "method": {"name": "r²SCAN with spin–orbit coupling", "program": "dft", "known_error": "In our tests on 11 semiconductors with no atom heavier than tellurium, r²SCAN's split-off energies were typically 5% under the measured ones (in Carrier and Wei, arXiv:cond-mat/0403409), while its gaps are usually too narrow, and its spin splittings have had only one test against measurement (Sakano et al., arXiv:1205.3005)."}, "notes": ["The bands, and so the gap, were made self-consistent with spin–orbit coupling, with no atom moved.", "The crystal has an inversion, which with time reversal keeps every level twofold, so no band's spins are split.", "Coordinates of k are in the reciprocal axes of the conventional cell.", "The remaining notes are on the crystal's structure and ground state.", "The gap in r²SCAN+rVV10 is typically 20 to 30% too narrow, by our tests."], "values": {"r²SCAN_gap_without_the_coupling_eV": 3.42, "r²SCAN_gap_with_the_coupling_eV": 3.42, "valence_top_at": "zone-boundary point k = (0, 0, 0.5)", "conduction_bottom_at": "near k = (0.17, −0.33, 0.25)", "valence_spin_splitting_meV": 0, "valence_spin_splitting_coefficient_α_eV_Å": 0, "conduction_spin_splitting_meV": 0, "conduction_spin_splitting_coefficient_α_eV_Å": 0}, "structure": {"cell": {"a": 7.001, "b": 8.927, "c": 9.056, "alpha": 118.28, "beta": 109.64, "gamma": 93.28}, "sites": [["Sr", "2i", 0.1969, 0.3385, 0.4006], ["C", "2i", 0.0839, 0.8989, 0.2877], ["C", "2i", 0.2287, 0.9931, 0.488], ["C", "2i", 0.2806, 0.7271, 0.5289], ["C", "2i", 0.3258, 0.9194, 0.5929], ["O", "2i", 0.0214, 0.9947, 0.2243], ["O", "2i", 0.0328, 0.605, 0.8583], ["O", "2i", 0.0418, 0.7339, 0.1978], ["O", "2i", 0.1107, 0.66, 0.518], ["O", "2i", 0.2963, 0.1719, 0.1151], ["O", "2i", 0.3777, 0.5443, 0.7644], ["O", "2i", 0.4133, 0.6455, 0.4909], ["N", "2i", 0.2912, 0.1676, 0.5837], ["N", "2i", 0.4609, 0.0392, 0.7632], ["H", "2i", -0.0017, 0.4795, 0.8142], ["H", "2i", 0.0307, 0.6606, 0.9812], ["H", "2i", 0.1805, 0.1144, 0.9906], ["H", "2i", 0.275, 0.5871, 0.8141], ["H", "2i", 0.3574, 0.0786, 0.1213], ["H", "2i", 0.4929, 0.647, 0.8182], ["S", "2i", 0.4596, 0.234, 0.789]], "relaxed_in": "r²SCAN+rVV10", "starting_structure": "a calculated one from the Materials Cloud three-dimensional crystals database, as copied in the data set Massive Atomic Diversity"}, "ground_state": {"method": "r²SCAN+rVV10", "program": "dft", "energy_above_hull_meV_per_atom": 139, "magnetic_order": "none"}, "notes_on_the_results": {"notes": ["Without the coupling, neither edge is a threefold level that lies clear of the other bands, so no split-off energy is given."]}, "run_times": {"this_property": ["r²SCAN single point, 2 runs (42 atoms): 9 s (24 k-points) and 18 s (96 k-points) on 16 vCPUs (AMD EPYC).", "r²SCAN single point with band energies, 2 runs (42 atoms, 24 k-points): 17 s (bands at 55 k-points) and 22 s (bands at 106 k-points) on 16 vCPUs (AMD EPYC).", "r²SCAN+SOC single point with band energies (42 atoms, 24 k-points, with a search for the band edges over many further k-points): 34 s on 16 vCPUs (AMD EPYC).", "Together these used 27 vCPU-minutes."]}}